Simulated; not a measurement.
{"formula": "Ni5Pd7", "space_group": "C2/m", "property": "relaxed structure and formation energy", "method": {"name": "r²SCAN", "program": "dft", "known_error": "On magnetic metals in our tests, it missed measured formation enthalpies by 0.08 eV per atom and volumes by 2% on average. Its competing phases and elements may have used one too. Put on one zero, their energies agreed within 0.13 meV per atom in nine of ten, but about one magnetic run in fifty ended in another state."}, "notes": ["A learned potential took the relaxation's first steps, and DFT finished it. No distortion of lower symmetry was looked for, except any that an order of spins or orbitals brings, so the crystal may be unstable against one.", "The hull is built from a list of measured and predicted phases of these elements, in the same method. Most of those were relaxed by a learned potential and then loosely by DFT, which in a few left the potential's cell as it was.", "In our tests the cohesive energies of 22 transition metals missed by 0.4 eV per atom on average, and a compound carries its elements' errors in proportion.", "The states at the Fermi level are averaged over about 0.1 eV.", "A label such as Ni1 counts that element's sites, in the structure's order.", "The formation energy is relative to ferromagnetic fcc Ni and fcc Pd (ferromagnetic in r²SCAN, unlike the real metal; the moments lower it by about 10 meV per atom).", "Our list of phases has no other structure of this formula, so none was compared.", "r²SCAN can give a metal moments that are too large, or that the real one lacks, and can choose the wrong order."], "structure": {"cell": {"a": 13.602, "b": 2.717, "c": 10.763, "beta": 126.01}, "sites": [["Ni", "2a", 0, 0, 0], ["Ni", "4i", 0.0013, 0, 0.2626], ["Ni", "4i", 0.3295, 0, 0.4958], ["Pd", "2c", 0, 0, 0.5], ["Pd", "4i", 0.3305, 0, 0.2496], ["Pd", "4i", 0.345, 0, 0.7461], ["Pd", "4i", 0.3473, 0, 0.011]], "relaxed_in": "r²SCAN", "before_relaxation": {"source": "a calculated one from the Alexandria database", "space_group": "C2/m", "cell": {"a": 13.707, "b": 2.744, "c": 10.906, "beta": 126.53}, "sites": [["Ni", "2a", 0, 0, 0], ["Ni", "4i", 0.0035, 0, 0.266], ["Ni", "4i", 0.3301, 0, 0.5001], ["Pd", "2c", 0, 0, 0.5], ["Pd", "4i", 0.3285, 0, 0.2478], ["Pd", "4i", 0.3445, 0, 0.7481], ["Pd", "4i", 0.349, 0, 0.0149]]}}, "values": {"formation_energy_eV_per_atom": 0.015, "energy_above_hull_meV_per_atom": 32, "cohesive_energy_eV_per_atom": 4.32, "band_gap_eV": 0.0, "states_at_fermi_level_per_eV_per_atom": 0.79, "unenhanced_sommerfeld_coefficient_mJ_per_K2_per_mol_of_atoms": 1.85, "density_g_per_cm3": 10.72, "volume_Å3_per_atom": 13.41, "magnetic_order": "ferromagnetic", "kind_of_order_is_decided_in_this_method": true, "net_moment_μB_per_formula_unit": 6.82, "dimensions_of_bonding": 3, "is_polar": false, "nearest_neighbours_Å": {"Ni–Pd": 2.54}, "neighbours": {"Ni1": "8 Pd (4 at 2.54 and 4 at 2.64 Å) and 4 Ni (2 at 2.72 and 2 at 2.82 Å) [cuboctahedron]", "Ni2": "7 Pd at 2.54 to 2.63 Å and 5 Ni (2 at 2.62, 2 at 2.72 and 1 at 2.82 Å) [cuboctahedron]", "Ni3": "6 Pd at 2.58 to 2.67 Å and 6 Ni (2 at 2.60, 2 at 2.62 and 2 at 2.72 Å) [cuboctahedron]", "Pd1": "6 Ni (2 at 2.57 and 4 at 2.67 Å) and 6 Pd (4 at 2.67 and 2 at 2.72 Å) [cuboctahedron]", "Pd2": "3 Ni (2 at 2.62 and 1 at 2.66 Å) and 9 Pd at 2.67 to 2.77 Å [cuboctahedron]", "Pd3": "7 Ni (2 at 2.54, 1 at 2.58 and 4 at 2.64 Å) and 5 Pd (2 at 2.72, 2 at 2.77 and 1 at 2.83 Å) [cuboctahedron]", "Pd4": "4 Ni (2 at 2.54 and 2 at 2.63 Å) and 8 Pd at 2.71 to 2.86 Å [cuboctahedron]"}, "lowest_mixture_of_other_formulas": [{"formula": "NiPd3", "space_group": "P4/mmm", "share_of_atoms": 0.778, "formation_energy_eV_per_atom": -0.023, "structure_is_by_analogy": true}, {"formula": "Ni", "share_of_atoms": 0.222}], "energy_above_that_mixture_meV_per_atom": 32}, "notes_on_the_results": {"notes": ["The relaxed crystal is itself among the listed phases, one from Alexandria."]}, "run_times": {"relaxation_and_ground_state": ["The learned potential PET-OMat, first guess at the structure, which DFT may not use (12 atoms): 9 s on 4 vCPUs (AMD EPYC).", "r²SCAN single point, 20 runs: from 19 s (12 atoms, 54 k-points, spin-polarised) to 15 min (24 atoms, 160 k-points, spin-polarised, light settings) on 4 vCPUs, summing to 64 min.", "r²SCAN single point, 10 runs (spin-polarised): from 13 s (12 atoms, 300 k-points, light settings) to 2.0 min (24 atoms, 160 k-points, light settings) on 16 vCPUs, summing to 7.8 min.", "r²SCAN single point, 4 runs (spin-polarised): from 4 s (24 atoms, 150 k-points, light settings) to 7 s (48 atoms, 80 k-points, light settings) on one H100 GPU, summing to 22 s.", "r²SCAN relaxation, 2 runs (spin-polarised, 5 steps): 5 s (24 atoms, 126 k-points) and 5 s (12 atoms, 300 k-points) on one H100 GPU.", "r²SCAN relaxation, 2 runs (spin-polarised, 4 steps): 46 s (12 atoms, 625 k-points) and 76 s (24 atoms, 320 k-points) on 16 vCPUs (AMD EPYC).", "r²SCAN relaxation (12 atoms, 300 k-points, spin-polarised, 6 steps): 2.9 min on 4 vCPUs (Intel Xeon 6975P-C).", "r²SCAN single point with band energies, 2 runs (12 atoms, 640 k-points, bands at 210 k-points, spin-polarised): 2.6 to 4.3 min each on 4 vCPUs (Intel Xeon).", "Together these used 7.5 vCPU-hours and 32 s of an H100."]}}